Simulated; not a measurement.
{"material": "amorphous SiO₂/largely crystalline HfO₂ with an oxide layer of 75% Yb and 25% Mg", "family": "dipole layers between amorphous silica and largely crystalline hafnia", "design": {"dopant": "Mg", "codopant": "Yb", "share": 75}, "added_cations_1e14_per_cm2": {"Mg": 1.81, "Yb": 5.44}, "method": "Learned potentials made this structure. NEP89 quenched the two films, and PET-MAD relaxed them, and then, with every mass set to 25 u, melted the middle of the stack at 5000 K, held it at 3200 K for 4.5 ps, cooled it to 1400 K in 9 ps and then to 100 K, and relaxed it. r²SCAN in VASP at 420 eV (PAW, Γ point, dipole correction) then relaxed it for up to 12 steps, towards 0.12 eV/Å. Atoms tagged 0 stayed where the potentials put them, and those tagged 2 moved as one body. A threshold shift is the vacuum step of a blank, which is the same stack with a layer of HfO₂, less this stack's. The learned potential is poor for open 4f shells, so it melted Lu in place of Yb, and only the DFT relaxation tells the two apart. There Yb is trivalent, with its 4f electrons held in the core, so their levels are left out of the gap. Our DFT code has no PAW file of Eu, Gd or Yb with 4f in the core, so VASP calculated these cells. The undoped ones are our DFT code's.", "check_against_measurements": "This method missed its check: for six elements, differences between mean shifts were 0.32 V off, where 0.25 was allowed and predicting no change gives 0.44. That supports a large change's direction, and not its size. The other quantities are unchecked. No measured shift was compared for Yb.", "limits": "There is no silicon channel, gate metal or fixed charge, and the layer was put at the interface by hand. The potentials have no explicit long-range electrostatics. PET-MAD's energies favour large dipoles more than r²SCAN's do, so it probably exaggerates differences between layers. The slab's free faces can set its gap. The melt's height is fixed by an assumed volume for each oxide, which the added thickness mostly repeats.", "note": "This is one small glass. Its step scatters from glass to glass by 0.6 to 1.2 V, depending on the layer, so only the mean of many is a prediction. A state's shares are of its weight inside VASP's PAW spheres, and another division would give other shares.", "zero_of_the_shifts": "The blank only adds HfO₂ to HfO₂, which should shift nothing, yet its vacuum step lies 0.26 ± 0.05 V from that of the stack with no layer, for an unknown cause. So the zero of these shifts is unsure by about that much, and those from the blank were mostly more negative than the measured ones.", "threshold_shift_of_all_cells_V": {"mean": -0.277, "standard_error": 0.067, "cells": 126, "mean_from_the_stack_with_no_layer": -0.003}, "r2SCAN": {"vacuum_step_hafnia_less_silica_eV": -0.929, "slab_gap_eV": 4.452, "highest_filled_state_shares": {"Si": 0.0, "O": 0.95, "Hf": 0.05, "Yb": 0.01, "Mg": 0.0}, "lowest_empty_state_shares": {"Si": 0.04, "O": 0.29, "Hf": 0.48, "Yb": 0.17, "Mg": 0.02}, "threshold_shift_V": -0.338, "largest_force_left_eV_per_angstrom": 0.613, "dopants": {"Mg": {"effective_coordination_number": 4.76, "oxygen_bond_angstrom": 2.087, "share_of_its_oxygens_on_Si": 0.5, "share_of_its_oxygens_on_Hf": 0.8}, "Yb": {"effective_coordination_number": 5.35, "oxygen_bond_angstrom": 2.214, "share_of_its_oxygens_on_Si": 0.38, "share_of_its_oxygens_on_Hf": 0.78}}, "Si_O_Si_bridges": 40, "oxygens_on_one_Si": 16, "O_O_bonds": 0}, "structure_from_the_learned_potentials": {"cell_angstrom": [10.5, 10.5, 29.0], "elements": "Si O Si O O O O O O Si O O Si O O O Si O O O Si O O O Si O O O O O Si O Si Si Si Si Si Si O O O O O Si Si O O O Si O O Si O Si Si O O Si O Si O O O O Si O O O O O Si O O O O Hf O O O O Hf O O Hf O Hf Hf O O O O O Hf O Hf O Hf O Hf Hf Hf O Hf O Hf O Hf O Hf O O Hf O O Hf O Hf O O O O O O Hf Hf Hf Hf O O O O Hf O O O O O O O O O Hf O O Yb Yb Yb Yb O O O O O Yb Mg O O O O Yb O O Mg", "tags": "1101011001111011100000001111101011110001110010010010100110011011100100011222211212221212111121121112121222112221121122111211122112222222111122121111111111111111111", "positions_angstrom": [[8.94, 4.105, 16.02], [9.118, 4.211, 17.672], [9.562, 9.841, 6.699], [1.416, 6.894, 10.912], [8.583, 8.67, 6.09], [2.566, 1.353, 12.662], [2.287, 6.815, 18.0], [3.155, 3.699, 8.254], [9.185, 4.072, 5.994], [3.046, 6.82, 11.059], [3.19, 0.323, 10.287], [10.228, 8.392, 12.176], [8.034, 7.7, 9.752], [2.905, 9.26, 7.986], [3.552, 8.286, 10.456], [6.398, 4.989, 12.093], [2.76, 9.453, 9.598], [1.441, 1.63, 7.689], [7.373, 2.01, 6.173], [2.531, 6.176, 7.704], [7.741, 3.559, 6.625], [5.068, 5.57, 7.983], [2.299, 7.861, 5.763], [6.284, 1.317, 8.445], [9.527, 9.104, 13.447], [1.324, 2.854, 9.968], [9.657, 7.825, 9.676], [8.891, 4.185, 11.505], [8.26, 9.958, 12.912], [8.574, 0.166, 7.715], [8.126, 6.645, 14.375], [7.752, 3.458, 8.28], [7.877, 5.441, 11.626], [7.067, 2.432, 9.366], [5.975, 3.425, 11.96], [6.915, 9.615, 12.055], [7.122, 0.737, 7.188], [2.515, 6.272, 6.086], [0.587, 4.054, 7.709], [5.816, 8.787, 12.986], [6.06, 0.362, 11.572], [3.542, 5.621, 10.108], [2.121, 0.061, 5.785], [1.067, 1.28, 6.12], [9.178, 0.312, 16.652], [4.037, 5.784, 5.609], [10.129, 0.573, 5.786], [1.16, 9.415, 10.171], [3.575, 5.255, 8.538], [0.416, 9.106, 7.21], [8.297, 1.904, 10.332], [7.108, 8.424, 6.789], [10.17, 3.17, 15.614], [5.492, 5.781, 6.423], [1.964, 9.177, 6.66], [7.753, 6.181, 10.206], [5.945, 6.668, 17.832], [1.657, 3.068, 8.426], [7.347, 8.009, 8.349], [8.654, 2.586, 11.784], [8.194, 0.632, 15.453], [6.373, 9.893, 6.63], [4.59, 3.263, 12.696], [9.961, 1.908, 12.45], [0.338, 8.084, 10.733], [0.985, 2.749, 5.411], [1.237, 5.369, 5.538], [7.418, 8.7, 10.829], [6.233, 7.219, 6.157], [6.572, 4.59, 6.097], [0.334, 4.105, 6.108], [5.901, 1.603, 17.695], [7.62, 9.56, 19.683], [2.29, 8.292, 21.768], [0.527, 3.358, 23.583], [4.039, 7.178, 22.055], [5.784, 5.771, 21.569], [0.464, 1.656, 19.842], [4.209, 6.969, 15.883], [7.543, 0.551, 23.52], [4.581, 7.57, 14.036], [4.035, 3.362, 23.582], [0.533, 0.549, 23.526], [4.033, 1.927, 22.057], [7.578, 1.681, 19.907], [0.539, 7.175, 22.062], [9.336, 5.562, 19.451], [7.531, 3.361, 23.579], [7.474, 6.916, 19.942], [8.907, 5.524, 15.258], [0.491, 6.884, 19.919], [3.249, 9.119, 14.015], [9.281, 4.511, 23.156], [8.978, 9.458, 17.53], [4.003, 2.945, 18.106], [2.277, 0.515, 21.572], [9.276, 0.257, 19.545], [8.391, 6.422, 12.791], [5.742, 5.51, 19.518], [2.281, 4.51, 23.157], [2.264, 0.37, 19.461], [5.783, 3.042, 21.762], [1.921, 10.142, 15.249], [4.031, 5.802, 23.523], [0.529, 1.924, 22.054], [4.045, 8.61, 23.583], [7.47, 8.108, 18.285], [0.54, 9.679, 19.344], [5.784, 4.512, 23.151], [7.538, 8.611, 23.581], [5.789, 8.295, 21.76], [3.555, 2.459, 14.212], [4.006, 4.337, 19.68], [9.282, 5.771, 21.576], [2.243, 5.43, 19.414], [5.811, 9.164, 17.698], [9.292, 9.763, 23.152], [9.292, 8.292, 21.768], [1.961, 1.633, 15.105], [4.029, 1.654, 19.86], [4.498, 3.24, 15.836], [0.544, 8.608, 23.589], [9.182, 6.924, 17.944], [4.04, 7.95, 17.835], [7.443, 2.973, 18.333], [7.534, 1.927, 22.05], [5.792, 9.76, 23.152], [0.48, 4.371, 19.43], [7.456, 3.421, 16.007], [5.786, 0.518, 21.569], [7.53, 5.803, 23.529], [7.539, 7.178, 22.056], [4.036, 0.551, 23.525], [2.28, 3.039, 21.771], [9.287, 0.518, 21.565], [2.275, 5.766, 21.573], [7.58, 4.398, 19.729], [4.758, 0.94, 14.3], [4.164, 6.923, 19.783], [5.984, 3.108, 10.36], [0.533, 5.8, 23.534], [2.29, 9.76, 23.157], [3.703, 9.527, 19.172], [9.281, 3.045, 21.763], [6.309, 1.655, 15.57], [0.556, 8.058, 18.025], [0.662, 2.824, 17.824], [5.679, 0.142, 19.362], [2.395, 4.095, 17.754], [8.966, 8.057, 14.589], [9.018, 1.494, 17.837], [2.334, 9.072, 16.837], [0.238, 0.399, 16.352], [1.238, 1.221, 11.121], [5.586, 5.414, 16.249], [7.249, 2.596, 12.685], [2.448, 1.52, 17.855], [3.61, 6.651, 12.558], [5.771, 4.147, 17.935], [4.162, 10.445, 12.316], [0.238, 10.032, 14.016], [6.547, 6.583, 14.761], [10.452, 1.631, 14.421]]}, "structure_after_r2SCAN": {"cell_angstrom": [10.5, 10.5, 29.0], "elements": "Si O Si O O O O O O Si O O Si O O O Si O O O Si O O O Si O O O O O Si O Si Si Si Si Si Si O O O O O Si Si O O O Si O O Si O Si Si O O Si O Si O O O O Si O O O O O Si O O O O Hf O O O O Hf O O Hf O Hf Hf O O O O O Hf O Hf O Hf O Hf Hf Hf O Hf O Hf O Hf O Hf O O Hf O O Hf O Hf O O O O O O Hf Hf Hf Hf O O O O Hf O O O O O O O O O Hf O O Yb Yb Yb Yb O O O O O Yb Mg O O O O Yb O O Mg", "tags": "1101011001111011100000001111101011110001110010010010100110011011100100011222211212221212111121121112121222112221121122111211122112222222111122121111111111111111111", "positions_angstrom": [[8.73, 4.383, 15.884], [8.898, 4.498, 17.53], [9.562, 9.841, 6.699], [1.369, 6.866, 10.918], [8.583, 8.67, 6.09], [2.312, 1.422, 12.712], [2.055, 7.165, 17.796], [3.155, 3.699, 8.254], [9.185, 4.072, 5.994], [3.002, 6.821, 11.037], [3.056, 0.325, 10.33], [10.173, 8.414, 12.142], [7.932, 7.683, 9.778], [2.905, 9.26, 7.986], [3.498, 8.254, 10.392], [6.197, 4.975, 12.155], [2.704, 9.444, 9.6], [1.441, 1.63, 7.689], [7.373, 2.01, 6.173], [2.531, 6.176, 7.704], [7.741, 3.559, 6.625], [5.068, 5.57, 7.983], [2.299, 7.861, 5.763], [6.284, 1.317, 8.445], [9.465, 9.278, 13.308], [1.302, 2.833, 9.964], [9.56, 7.735, 9.72], [8.714, 4.29, 11.566], [8.233, 10.134, 12.696], [8.574, 0.166, 7.715], [7.943, 6.916, 14.279], [7.752, 3.458, 8.28], [7.647, 5.508, 11.643], [7.045, 2.451, 9.35], [5.867, 3.4, 11.887], [6.831, 9.761, 11.94], [7.122, 0.737, 7.188], [2.515, 6.272, 6.086], [0.587, 4.054, 7.709], [5.719, 9.049, 12.942], [6.008, 0.514, 11.415], [3.514, 5.604, 10.11], [2.121, 0.061, 5.785], [1.067, 1.28, 6.12], [8.973, 0.585, 16.444], [4.037, 5.784, 5.609], [10.129, 0.573, 5.786], [1.085, 9.358, 10.097], [3.575, 5.255, 8.538], [0.416, 9.106, 7.21], [8.268, 1.965, 10.337], [7.108, 8.424, 6.789], [9.957, 3.442, 15.496], [5.492, 5.781, 6.423], [1.964, 9.177, 6.66], [7.52, 6.184, 10.194], [5.736, 6.957, 17.642], [1.657, 3.068, 8.426], [7.347, 8.009, 8.349], [8.55, 2.678, 11.787], [7.965, 0.927, 15.263], [6.373, 9.893, 6.63], [4.456, 2.981, 12.473], [9.877, 2.058, 12.432], [0.281, 8.042, 10.713], [0.985, 2.749, 5.411], [1.237, 5.369, 5.538], [7.286, 8.731, 10.79], [6.233, 7.219, 6.157], [6.572, 4.59, 6.097], [0.334, 4.105, 6.108], [5.679, 1.92, 17.504], [7.404, 9.875, 19.453], [2.06, 8.612, 21.547], [0.297, 3.679, 23.362], [3.809, 7.499, 21.834], [5.555, 6.092, 21.348], [0.242, 1.979, 19.64], [3.995, 7.256, 15.739], [7.313, 0.872, 23.299], [4.438, 7.809, 13.923], [3.805, 3.683, 23.361], [0.304, 0.87, 23.305], [3.803, 2.248, 21.836], [7.363, 1.995, 19.703], [0.309, 7.496, 21.841], [9.116, 5.884, 19.256], [7.301, 3.682, 23.358], [7.246, 7.237, 19.74], [8.744, 5.797, 15.136], [0.26, 7.223, 19.701], [3.118, 9.32, 13.769], [9.052, 4.831, 22.935], [8.744, 9.733, 17.313], [3.776, 3.272, 17.988], [2.047, 0.835, 21.35], [9.05, 0.566, 19.346], [8.135, 6.611, 12.701], [5.526, 5.826, 19.318], [2.051, 4.831, 22.936], [2.032, 0.691, 19.264], [5.553, 3.363, 21.54], [1.878, 10.49, 14.974], [3.802, 6.122, 23.302], [0.299, 2.245, 21.833], [3.815, 8.931, 23.362], [7.243, 8.408, 18.079], [0.318, 10.021, 19.084], [5.554, 4.832, 22.93], [7.309, 8.931, 23.36], [5.56, 8.615, 21.539], [3.298, 2.77, 14.146], [3.776, 4.67, 19.507], [9.052, 6.091, 21.355], [2.021, 5.781, 19.207], [5.581, 9.459, 17.507], [9.062, 10.084, 22.931], [9.063, 8.613, 21.547], [1.711, 2.034, 15.026], [3.805, 1.978, 19.669], [4.344, 3.675, 15.566], [0.314, 8.928, 23.368], [8.953, 7.229, 17.749], [3.81, 8.273, 17.635], [7.227, 3.282, 18.162], [7.304, 2.247, 21.829], [5.562, 10.081, 22.931], [0.271, 4.721, 19.222], [7.243, 3.714, 15.864], [5.556, 0.839, 21.348], [7.3, 6.124, 23.308], [7.309, 7.498, 21.835], [3.806, 0.872, 23.304], [2.05, 3.359, 21.55], [9.058, 0.838, 21.344], [2.045, 6.087, 21.352], [7.354, 4.726, 19.527], [4.32, 1.122, 14.479], [3.933, 7.243, 19.571], [5.968, 3.208, 10.278], [0.303, 6.12, 23.312], [2.06, 10.081, 22.936], [3.466, 9.863, 18.955], [9.051, 3.366, 21.542], [6.096, 1.944, 15.404], [0.319, 8.388, 17.777], [0.46, 3.16, 17.654], [5.46, 0.448, 19.146], [2.199, 4.433, 17.576], [8.819, 8.302, 14.463], [8.82, 1.772, 17.632], [2.19, 9.417, 16.564], [0.024, 0.612, 16.077], [1.059, 1.195, 11.116], [5.327, 5.646, 16.085], [7.13, 2.618, 12.67], [2.233, 1.862, 17.688], [3.57, 6.682, 12.539], [5.535, 4.428, 17.784], [4.112, 10.776, 12.31], [0.19, 10.222, 13.794], [6.372, 6.874, 14.686], [10.278, 1.881, 14.368]]}, "run_times": ["melt and quench of 2 cells with the learned potential PET-MAD, 64 runs (163 atoms): 2,110 to 5,695 s each on 4 vCPUs (AMD EPYC, Intel Xeon).", "r²SCAN relaxation in VASP, 128 runs (163 atoms): 940 to 15,876 s each on 16 vCPUs (AMD EPYC, Intel Xeon).", "HSE06 single point in VASP, 4 runs (163 atoms): 1,570 to 2,206 s each on 16 vCPUs (AMD EPYC)."]}